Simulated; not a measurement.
{"formula": "K2TlCu2Cl6", "space_group": "C2/m", "property": "magnetic ground state among collinear orders", "method": {"name": "r²SCAN+U+rVV10 (U = 3 eV on Cu)", "program": "dft", "known_error": "It can choose the wrong order, or give one to a crystal that really has none, and on three antiferromagnets of divalent Cu in our tests, r²SCAN with a U made the strongest coupling 1.3 to 1.9 times the measured one. Its competing phases and elements may have used any of our builds. Put on one zero, their energies agreed within 0.13 meV per atom in nine of ten, but about one magnetic run in fifty ended in another state."}, "notes": ["The moments are spins alone, and a site's is that within a sphere whose radius is about 0.4 of its atom's shortest bond.", "A label such as Cl1 counts that element's sites, in the structure's order.", "The values with spin–orbit coupling rest on a further run, with no atom moved and the spins started along c. All the others leave it out."], "caution": "Some of these results are doubtful; see the notes after them.", "structure": {"cell": {"a": 12.401, "b": 6.992, "c": 7.818, "beta": 113.47}, "sites": [["K", "4i", 0.216, 0, 0.7036], ["Tl", "2a", 0, 0, 0], ["Cu", "4i", 0.4634, 0, 0.3056], ["Cl", "4i", 0.2748, 0, 0.1329], ["Cl", "8j", 0.082, 0.253, 0.3538]], "relaxed_in": "r²SCAN+U+rVV10 (U = 3 eV on Cu)", "starting_structure": "a calculated one from the Alexandria database"}, "values": {"magnetic_order": "ferromagnetic", "kind_of_order_is_decided_in_this_method": false, "net_moment_μB_per_formula_unit": 1.0, "magnetisation_T": 0.037, "site_moments_μB": {"Cu": 0.3, "Cl1": 0.03, "Cl2": 0.06}, "spin_polarisation_at_fermi_level_percent": -100, "whole_band_gap_of_the_insulating_spin_eV": 4.1, "with_spin_orbit": {"sizes_of_spin_moments_μB": {"Cu": 0.29}, "net_spin_moment_μB_per_formula_unit": 1.0}, "without_it_on_the_same_k_points": {"sizes_of_spin_moments_μB": {"Cu": 0.3}, "net_spin_moment_μB_per_formula_unit": 1.0}, "list_of_orders": [{"order": "parallel spins", "energy_meV_per_magnetic_atom": 0}, {"order": "spins opposed in none of the Cu–Cu pairs at 2.80 Å, none at 5.21 Å and all at 6.55 Å", "energy_meV_per_magnetic_atom": 0.5}, {"order": "spins opposed in none of the Cu–Cu pairs at 2.80 Å, all at 5.21 Å and none at 6.55 Å", "energy_meV_per_magnetic_atom": 1.5}, {"order": "spins opposed in none of the Cu–Cu pairs at 2.80 Å, all at 5.21 Å and all at 6.55 Å", "energy_meV_per_magnetic_atom": 2.3}, {"order": "spins opposed in all of the Cu–Cu pairs at 2.80 Å, all at 5.21 Å and none at 6.55 Å", "energy_meV_per_magnetic_atom": 3.8}]}, "ground_state": {"method": "r²SCAN+U+rVV10", "program": "dft", "energy_above_hull_meV_per_atom": 95}, "notes_on_the_results": {"notes": ["By their coarse meshes of k-points, the list's energies can be several meV off.", "The polarisation is averaged over about 0.1 eV, and is negative since it favours the minority spin.", "The magnetic order is undecided, since the lowest states are too close to rank with confidence. One of them has opposed spins and no net moment, and the values are for another.", "This is the lowest state found from 14 collinear starts. The list's distances and energies, per Cu, are from rougher runs with fewer k-points, on the structure relaxed from parallel spins. With the full k-points, and relaxed only where that promised a gain, the best other state lies 0.7 meV per Cu higher. The list leaves out further states, from +4.0 up.", "The electrons with a U may settle in several states, and this is the lowest that a search found in this cell.", "The ground state's Fermi level lies about 0.3 eV below a gap of about 3.4 eV, with 1 hole between them for every 11 atoms. It is a half-metal, with its gap in the majority spin.", "The crystal comes out as a metal with its U, which suits insulators: a U favours moments, and an order of charges or orbitals that would open a gap can be missed."]}}